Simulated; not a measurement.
{"formula": "AgAuIn2O4", "space_group": "P-6m2", "property": "point defect", "of": {"defect": "N on O's site", "site": ["O", "2h", "1/3", "2/3", 0.336]}, "method": {"name": "r²SCAN supercell at one k-point, searched from several starting structures in PBEsol, corrected for its size, and set against HSE06's band edges", "program": "VASP 6.6.1, with our DFT code for the band edges and the permittivity, and pydefect 0.10.1 for the correction", "known_error": "Twenty-four acceptors' levels were 0.26 eV from measured ones on average, and mostly too deep; formation energies were 0.5 eV off for Schottky and Frenkel pairs, nearly all in halides, and a like calculation of neutral oxygen vacancies was 0.8 eV off; those tests had no host whose gap r²SCAN closes."}, "notes": ["The remaining notes are on the crystal's structure and ground state.", "r²SCAN puts Cu's and Ag's filled d levels too high, so such a compound's gap is typically 0.8 to 1.5 eV too narrow, and can close."], "caution": "Some of these results are doubtful; see the notes after them.", "structure": {"cell": {"a": 3.301, "c": 12.506}, "sites": [["Ag", "1a", 0, 0, 0], ["Au", "1d", "1/3", "2/3", 0.5], ["In", "2i", "2/3", "1/3", 0.2519], ["O", "2g", 0, 0, 0.1667], ["O", "2h", "1/3", "2/3", 0.336]], "relaxed_in": "r²SCAN", "starting_structure": "a calculated one from the Open Quantum Materials Database"}, "values": {"host_band_gap_eV": 0.73, "stable_charges": [0, -1], "further_charges_may_be_stable": true, "transition_levels": [{"charges": "0/-1", "above_valence_band_eV": null, "below_conduction_band_eV": null}], "formation_energy_with_fermi_level_at_valence_band_top_eV": {"0": null, "-1": 5.0}, "formation_energy_with_fermi_level_in_mid_gap_eV": 4.63, "growth_for_these_energies": {"chemical_potentials_from_elements_at_0_K_eV": {"N": -1.03, "O": -0.35}, "in_equilibrium_with": ["the phases into which the crystal would decompose, in its place", "N₂ gas at 1000 K and 1 bar", "solid AgAu₃ from the Materials Project", "solid In₂O₃ from the Materials Project", "solid AgAuO₂ from the Materials Project", "solid AgInO₂ from the Materials Project"]}}, "ground_state": {"method": "r²SCAN", "program": "our DFT code", "energy_above_hull_meV_per_atom": 19, "magnetic_order": "none"}, "notes_on_the_results": {"notes": ["Charges from +1 to −1 were calculated, in a supercell of 72 atoms whose images lie 9.9 Å apart. There, at one mean-value k-point, away from Γ, VASP relaxed nine defect structures with PBEsol, and then, with r²SCAN, the best at each charge that the defect held. A relaxation stops, often at its first step in the second functional, once it is predicted to gain under 4 meV more in the first or 8 meV in the second, and that gain is counted. One that runs out of steps may have up to 50 meV left. The size correction (after Kumagai and Oba) uses a static permittivity of 7.4 to 8.8 by axis, from our DFT code's perturbation theory with r²SCAN. That functional gives this crystal next to no gap, so the permittivity is a rough one, from a coarse k-mesh that avoids the points of high symmetry, and with the response to a field in HSE06. Of two sites it is on the one that is lowest at a charge of −1, by 0.13 eV in PBEsol. Its other charges were started only there, and on another site its levels may differ.", "Aligned by the mean electrostatic potential, HSE06's valence-band top lies 0.47 eV below r²SCAN's, and its conduction-band bottom 0.23 eV above r²SCAN's, whose gap is 0.03 eV with the supercell's settings. Since its bands meet or nearly do, r²SCAN's edges needn't be the same states as HSE06's, so whatever rests on them is rough. Spin–orbit coupling is left out, and may narrow that gap by up to a few tenths of an eV. Unless it is said below, a deep level stays put while those edges move, so its depth changes by that edge's shift.", "The level (0/−1) isn't settled: at a charge of 0, not every starting structure settled in the search for a distortion that traps its hole. It isn't known whether the defect can turn positive.", "At a charge of −1, it has 1 Au at 1.99 Å and 3 In at 2.14 Å, where O had 1 Au at 2.05 Å and 3 In at 2.18 Å.", "By these energies the crystal can't form from O₂ at 1000 K and 1 bar (−1.10 eV for O), so, of the growths that its competing phases allow, the one that needs the least of that gas is taken, whether or not it is the best. These energies put the crystal 19 meV per atom above its competing phases of other formulas, which is within the functional's error, so it is taken as level with them, which narrows the chemical potentials' range or fixes them.", "These further numbers aren't settled. With a calculated band mass of 0.6 free-electron masses, a hydrogen-like model would bind the hole at a charge of 0 by roughly 0.12 eV.", "These numbers aren't settled, and are only for information. With the Fermi level at the valence-band top, the formation energy came out at 4.88 eV or less at a charge of 0. A bound isn't a run's energy, but that of the next charge with a weakly bound carrier added.", "With so narrow a gap in r²SCAN the bands are far from parabolic, so the band mass is rough, and so is a shallow level's depth. Only the nearest neighbours are listed, so longer bonds may be left out.", "The remaining notes are on the crystal's structure and ground state.", "Spin–orbit coupling takes the ground state's density of states at the Fermi level from 0.02 to 0.11 per eV per atom."]}, "run_times": {"this_property": ["Our DFT code, r²SCAN single point (8 atoms, 98 k-points): 6 s on 4 vCPUs (AMD EPYC).", "Our DFT code, HSE06 single point with band energies (8 atoms, 192 k-points, bands at 4 k-points): 58 s on 16 vCPUs (AMD EPYC).", "Our DFT code, HSE06 single point (8 atoms, 192 k-points): 23 s on 16 vCPUs (AMD EPYC).", "Our DFT code, r²SCAN single point with band energies (8 atoms, 243 k-points, bands at 4 k-points): 11 s on 4 vCPUs (AMD EPYC).", "Our DFT code, r²SCAN DFPT permittivity and Born charges with their ground state (8 atoms, 98 k-points): 4.7 min on 4 vCPUs (AMD EPYC).", "Our DFT code, HSE06 DFPT permittivity and Born charges with their ground state (8 atoms, 98 k-points): 16 min on 16 vCPUs (AMD EPYC).", "Our DFT code, r²SCAN DFPT Γ-point phonons with their ground state (8 atoms, 98 k-points): 22 min on 4 vCPUs (AMD EPYC).", "pydefect, finite-size charge corrections, 8 runs: 3 to 4 s each on 4 vCPUs (AMD EPYC), summing to 28 s.", "Its runs, timed or not, include those on the perfect crystal, and any on an element, but not those behind its hull of competing phases."]}}